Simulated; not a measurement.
{"formula": "MgSc2Se4", "space_group": "Fd-3m", "property": "relaxed structure and formation energy", "method": {"name": "r²SCAN", "program": "dft", "known_error": "On compounds other than oxides and halides in our tests, it missed measured formation enthalpies by 0.06 eV per atom and volumes by 1.6% on average. Its competing phases and elements may have used one too. Put on one zero, their energies agreed within 0.13 meV per atom in nine of ten, but about one magnetic run in fifty ended in another state."}, "notes": ["A learned potential took the relaxation's first steps, and DFT finished it. No distortion of lower symmetry was looked for, except any that an order of spins or orbitals brings, so the crystal may be unstable against one.", "The hull is built from a list of measured and predicted phases of these elements, in the same method. Most of those were relaxed by a learned potential and then loosely by DFT, which in a few left the potential's cell as it was.", "In our tests the cohesive energies of 22 transition metals missed by 0.4 eV per atom on average, and a compound carries its elements' errors in proportion.", "The gap in r²SCAN is typically 20 to 30% too narrow, by our tests."], "values": {"formation_energy_eV_per_atom": -1.834, "energy_above_hull_meV_per_atom": 0, "cohesive_energy_eV_per_atom": 4.67, "band_gap_eV": 1.53, "gap_is_direct": true, "least_direct_gap_eV": 1.53, "density_g_per_cm3": 4.09, "volume_Å3_per_atom": 24.93, "magnetic_order": "none", "dimensions_of_bonding": 3, "is_polar": false, "nearest_neighbours_Å": {"Mg–Se": 2.57, "Sc–Se": 2.71}, "neighbours": {"Mg": "4 Se at 2.57 Å [MgSe₄ tetrahedron]", "Sc": "6 Se at 2.71 Å [ScSe₆ octahedron, angles 86 to 94°]", "Se": "1 Mg at 2.57 Å and 3 Sc at 2.71 Å"}, "shortest_distances_of_other_pairs_Å": {"Sc–Sc": 3.95}, "lowest_mixture_of_other_formulas": [{"formula": "Sc2Se3", "space_group": "Fddd", "share_of_atoms": 0.714, "formation_energy_eV_per_atom": -1.97, "structure_is_from": "the Materials Project"}, {"formula": "MgSe", "space_group": "P6_3mc", "share_of_atoms": 0.286, "formation_energy_eV_per_atom": -1.473, "structure_is_from": "the Materials Project"}], "energy_above_that_mixture_meV_per_atom": -6}, "structure": {"origin_choice": 2, "cell": {"a": 11.176}, "sites": [["Mg", "8a", 0.125, 0.125, 0.125], ["Sc", "16d", 0.5, 0.5, 0.5], ["Se", "32e", 0.2575, 0.2575, 0.2575]], "relaxed_in": "r²SCAN", "before_relaxation": {"source": "a calculated one from the Materials Project", "space_group": "Fd-3m", "origin_choice": 2, "cell": {"a": 11.182}, "sites": [["Mg", "8a", 0.125, 0.125, 0.125], ["Sc", "16d", 0.5, 0.5, 0.5], ["Se", "32e", 0.2573, 0.2573, 0.2573]]}}, "measured": ["The measured optical gap is 2.3 eV, a weak edge, below a stronger one near 2.8 eV, at 295 K, from a Tauc plot of absorption, on a powder, taken here to be of the form with space group Fd-3m (Glaser et al., Advanced Energy Materials, 2023).", "The measured activation energy for migration of its Mg atoms is 0.37 ± 0.09 eV, for local, short-range jumps of Mg ions, from 320 to 400 K, by NMR relaxometry, on a powder (Canepa et al., Nature Communications, 2017)."], "notes_on_the_results": {"notes": ["Through its 4 Se, Mg shares corners with 12 Sc. Through its 6 Se, Sc shares edges with 6 Sc, and corners with 6 Mg.", "The formation energy is relative to hcp Mg, hcp Sc (ferromagnetic in r²SCAN, unlike the real metal; the moments lower that metal by about 40 meV per Sc atom) and trigonal Se.", "The MgSe in the mixture lies 11 meV per atom below a measured form, which is in space group Fm-3m (COD 9008673).", "Learned potentials relaxed some other structures of this formula and put them higher, and DFT didn't calculate them, so one may still be lower. The nearest are in space groups Pnma and Pca2_1, and are estimated to lie about 55 and 75 meV per atom higher.", "The relaxed crystal is itself among the listed phases, one from the Materials Project, and the Materials Project or the COD lists a sample in its space group.", "No moments survive from a start with parallel spins.", "The band gap is direct, at Γ."]}, "run_times": {"relaxation_and_ground_state": ["r²SCAN single point, 2 runs (14 atoms): 7 s (5×5×5 k-mesh) and 10 s (3×3×3 k-mesh, spin-polarised) on 4 vCPUs.", "r²SCAN relaxation (14 atoms, 3×3×3 k-mesh, 2 steps): 5 s on 4 vCPUs (Intel Xeon 6975P-C).", "r²SCAN single point with band energies, 2 runs (14 atoms, 3×3×3 k-mesh): 5 s (bands at 2 k-points) and 34 s (bands at 20 k-points) on 4 vCPUs (AMD EPYC).", "Together these used 4.1 vCPU-minutes."]}}